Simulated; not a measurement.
{"material": "amorphous SiO₂/largely crystalline HfO₂ with an oxide layer of 75% Lu and 25% La", "family": "dipole layers between amorphous silica and largely crystalline hafnia", "design": {"dopant": "La", "codopant": "Lu", "share": 75}, "added_cations_1e14_per_cm2": {"La": 1.81, "Lu": 5.44}, "method": "Learned potentials made this structure. NEP89 quenched the two films, and PET-MAD relaxed them, and then, with every mass set to 25 u, melted the middle of the stack at 5000 K, held it at 3200 K for 4.5 ps, cooled it to 1400 K in 9 ps and then to 100 K, and relaxed it. r²SCAN at 500 eV (PAW, Γ point, dipole correction) then relaxed it for up to 12 steps, towards 0.12 eV/Å. Atoms tagged 0 stayed where the potentials put them, and those tagged 2 moved as one body. The undoped stacks' and crystalline oxides' values were calculated beforehand in the DFT code, with the same PAW files. A threshold shift is the vacuum step of a blank, which is the same stack with a layer of HfO₂, less this stack's.", "check_against_measurements": "This method missed its check: for six elements, differences between mean shifts were 0.32 V off, where 0.25 was allowed and predicting no change gives 0.44. That supports a large change's direction, and not its size. The other quantities are unchecked. No measured shift was compared for Lu.", "limits": "There is no silicon channel, gate metal or fixed charge, and the layer was put at the interface by hand. The potentials have no explicit long-range electrostatics. PET-MAD's energies favour large dipoles more than r²SCAN's do, so it probably exaggerates differences between layers. The slab's free faces can set its gap. The melt's height is fixed by an assumed volume for each oxide, which the added thickness mostly repeats.", "note": "This is one small glass. Its step scatters from glass to glass by 0.6 to 1.2 V, depending on the layer, so only the mean of many is a prediction. A state's shares are as the DFT code divides it among the atoms, and another division would give other shares.", "zero_of_the_shifts": "The blank only adds HfO₂ to HfO₂, which should shift nothing, yet its vacuum step lies 0.26 ± 0.05 V from that of the stack with no layer, for an unknown cause. So the zero of these shifts is unsure by about that much, and those from the blank were mostly more negative than the measured ones.", "threshold_shift_of_all_cells_V": {"mean": -0.294, "standard_error": 0.073, "cells": 128, "mean_from_the_stack_with_no_layer": -0.029}, "r2SCAN": {"vacuum_step_hafnia_less_silica_eV": -1.003, "slab_gap_eV": 4.422, "highest_filled_state_shares": {"O": 0.91, "Si": 0.03, "Hf": 0.0, "La": 0.0, "Lu": 0.05}, "lowest_empty_state_shares": {"O": 0.38, "Si": 0.01, "Hf": 0.55, "La": 0.02, "Lu": 0.03}, "threshold_shift_V": -0.774, "largest_force_left_eV_per_angstrom": 0.099, "dopants": {"La": {"effective_coordination_number": 6.12, "oxygen_bond_angstrom": 2.468, "share_of_its_oxygens_on_Si": 0.45, "share_of_its_oxygens_on_Hf": 0.73}, "Lu": {"effective_coordination_number": 5.13, "oxygen_bond_angstrom": 2.199, "share_of_its_oxygens_on_Si": 0.58, "share_of_its_oxygens_on_Hf": 0.5}}, "Si_O_Si_bridges": 39, "oxygens_on_one_Si": 18, "O_O_bonds": 0}, "structure_from_the_learned_potentials": {"cell_angstrom": [10.5, 10.5, 30.0], "elements": "O O Si O Si Si Si O O O O Si O O O O O O O Si O Si O Si O Si Si O O Si O Si O O O O O Si O O Si O Si Si O O Si O O O O Si Si O O O Si O Si O O O O O O O O Si O Si Si O O O O O Hf O O Hf Hf Hf O O Hf O O O O O Hf O O Hf Hf Hf Hf O O O O O Hf O Hf O O O Hf O O O O O O O Hf Hf Hf Hf Hf O Hf Hf O O O O O O Hf O O Hf O O O Hf O O Hf O O O La O Lu O O Lu O O O O O Lu Lu O O La O O Lu Lu", "tags": "10101110010010010110101010010010010000111011101000000100111001110110001011212111111121122221121212111121122121122222111111212111111121111221111111111111111111111111", "positions_angstrom": [[3.642, 1.519, 10.268], [4.858, 1.587, 7.861], [7.778, 5.504, 12.256], [4.294, 5.002, 6.939], [7.002, 2.627, 12.353], [1.632, 1.401, 16.419], [2.687, 7.824, 17.761], [9.667, 4.363, 6.343], [8.791, 8.791, 8.487], [4.12, 4.358, 13.176], [9.619, 6.216, 8.007], [8.195, 3.984, 6.964], [1.835, 6.99, 11.658], [8.882, 0.385, 5.392], [7.023, 5.058, 6.608], [8.09, 5.19, 10.702], [2.601, 3.229, 6.127], [1.151, 9.891, 14.571], [5.922, 3.714, 9.972], [2.325, 1.642, 6.228], [9.39, 6.71, 15.477], [7.65, 1.052, 6.238], [3.584, 7.607, 13.556], [9.894, 7.629, 8.743], [3.591, 8.834, 11.154], [5.708, 5.776, 7.196], [1.197, 8.036, 6.467], [0.518, 9.459, 11.558], [0.794, 8.129, 8.065], [0.125, 5.529, 6.913], [7.188, 6.99, 12.443], [8.999, 10.402, 8.492], [2.305, 1.253, 7.831], [4.336, 6.344, 11.045], [0.942, 1.291, 5.485], [7.701, 0.554, 7.79], [5.988, 5.991, 8.783], [3.509, 1.893, 8.738], [9.836, 0.882, 12.603], [8.975, 5.224, 13.305], [5.114, 7.029, 9.732], [0.524, 9.231, 5.615], [6.939, 8.45, 11.752], [3.376, 7.465, 11.911], [7.41, 2.21, 13.841], [8.339, 3.732, 8.561], [10.044, 6.209, 14.068], [3.242, 3.494, 8.747], [4.696, 9.592, 7.304], [5.389, 7.23, 6.534], [7.774, 2.646, 6.185], [4.857, 0.524, 6.603], [4.173, 8.086, 7.212], [8.382, 9.196, 11.595], [3.883, 7.493, 8.705], [3.593, 0.827, 5.619], [7.516, 3.82, 9.971], [3.008, 0.501, 16.189], [0.442, 7.802, 11.644], [1.544, 5.079, 7.573], [6.196, 0.616, 5.704], [7.972, 2.615, 11.059], [6.206, 8.116, 10.289], [10.112, 7.359, 10.323], [0.556, 6.672, 5.846], [9.353, 0.42, 9.976], [10.197, 7.482, 13.043], [10.387, 0.167, 5.972], [2.803, 8.039, 6.351], [2.924, 4.26, 7.342], [9.557, 10.283, 11.451], [10.269, 0.291, 7.582], [5.022, 2.705, 21.357], [8.495, 1.01, 21.755], [6.05, 4.488, 22.784], [5.038, 8.929, 15.496], [1.775, 6.234, 23.761], [5.015, 6.174, 21.311], [8.186, 9.956, 15.825], [1.597, 6.043, 19.872], [6.794, 3.075, 18.202], [1.284, 0.983, 13.195], [10.294, 2.335, 19.678], [8.492, 7.945, 21.79], [9.46, 0.986, 23.539], [8.076, 1.482, 17.955], [5.772, 10.472, 17.903], [6.048, 0.988, 22.792], [8.246, 2.735, 23.886], [3.105, 7.986, 23.723], [6.938, 6.24, 22.166], [9.885, 9.652, 19.15], [3.316, 9.236, 18.166], [1.775, 9.732, 23.765], [3.938, 8.058, 21.872], [6.939, 2.737, 22.167], [1.755, 2.865, 19.868], [8.244, 6.23, 23.881], [8.325, 7.943, 17.682], [5.966, 7.303, 17.386], [2.008, 2.656, 12.444], [3.421, 7.403, 19.866], [9.462, 4.486, 23.526], [8.36, 4.558, 18.261], [3.119, 9.396, 14.738], [3.101, 0.984, 23.712], [0.024, 2.728, 22.823], [3.195, 0.234, 13.226], [6.939, 9.738, 22.169], [8.427, 4.612, 21.747], [2.476, 6.266, 21.863], [8.244, 9.732, 23.892], [0.023, 6.233, 22.825], [0.022, 9.732, 22.834], [6.048, 7.988, 22.793], [0.735, 4.481, 24.599], [4.069, 4.414, 21.925], [3.999, 0.917, 21.861], [6.603, 9.168, 16.772], [9.344, 4.271, 19.981], [3.567, 4.174, 17.757], [6.3, 5.806, 15.13], [9.46, 7.986, 23.535], [8.759, 8.022, 19.707], [3.103, 4.488, 23.711], [2.264, 2.288, 17.679], [7.572, 2.833, 20.152], [7.072, 6.745, 20.034], [3.145, 1.21, 19.911], [0.738, 4.398, 20.778], [5.22, 6.582, 19.182], [2.63, 9.702, 21.94], [0.735, 0.986, 24.608], [8.853, 0.771, 19.667], [4.831, 2.501, 17.877], [7.533, 9.73, 20.181], [9.967, 6.328, 19.833], [1.774, 2.733, 23.759], [0.734, 7.98, 24.606], [5.021, 9.72, 21.251], [3.92, 0.62, 18.133], [3.598, 6.399, 17.629], [1.6, 4.566, 18.382], [2.518, 2.709, 21.86], [8.739, 1.653, 15.645], [5.503, 2.058, 12.146], [4.215, 3.569, 11.211], [7.129, 3.416, 16.255], [5.524, 4.805, 18.404], [4.556, 0.089, 11.647], [6.715, 4.298, 12.641], [3.334, 4.436, 19.967], [0.266, 0.708, 16.86], [1.229, 7.484, 18.351], [2.428, 7.989, 16.112], [4.501, 6.753, 15.534], [2.296, 3.992, 14.085], [0.928, 5.474, 14.289], [6.038, 9.456, 12.566], [10.304, 8.833, 16.561], [3.8, 4.397, 15.786], [1.301, 2.176, 14.995], [7.758, 5.96, 16.707], [5.738, 3.886, 14.599]]}, "structure_after_r2SCAN": {"cell_angstrom": [10.5, 10.5, 30.0], "elements": "O O Si O Si Si Si O O O O Si O O O O O O O Si O Si O Si O Si Si O O Si O Si O O O O O Si O O Si O Si Si O O Si O O O O Si Si O O O Si O Si O O O O O O O O Si O Si Si O O O O O Hf O O Hf Hf Hf O O Hf O O O O O Hf O O Hf Hf Hf Hf O O O O O Hf O Hf O O O Hf O O O O O O O Hf Hf Hf Hf Hf O Hf Hf O O O O O O Hf O O Hf O O O Hf O O Hf O O O La O Lu O O Lu O O O O O Lu Lu O O La O O Lu Lu", "tags": "10101110010010010110101010010010010000111011101000000100111001110110001011212111111121122221121212111121122121122222111111212111111121111221111111111111111111111111", "positions_angstrom": [[3.624, 1.501, 10.26], [4.858, 1.587, 7.861], [7.68, 5.46, 12.232], [4.294, 5.002, 6.939], [6.948, 2.59, 12.3], [1.483, 1.184, 16.383], [2.512, 7.561, 17.739], [9.667, 4.363, 6.343], [8.791, 8.791, 8.487], [3.984, 4.33, 13.138], [9.619, 6.216, 8.007], [8.195, 3.984, 6.964], [1.782, 6.932, 11.61], [8.882, 0.385, 5.392], [7.023, 5.058, 6.608], [7.994, 5.188, 10.674], [2.601, 3.229, 6.127], [1.034, 9.714, 14.54], [5.879, 3.673, 9.9], [2.325, 1.642, 6.228], [9.257, 6.527, 15.421], [7.65, 1.052, 6.238], [3.505, 7.462, 13.519], [9.894, 7.629, 8.743], [3.58, 8.751, 11.149], [5.708, 5.776, 7.196], [1.197, 8.036, 6.467], [0.469, 9.415, 11.596], [0.794, 8.129, 8.065], [0.125, 5.529, 6.913], [7.118, 6.949, 12.473], [8.999, 10.402, 8.492], [2.305, 1.253, 7.831], [4.3, 6.268, 11.006], [0.942, 1.291, 5.485], [7.701, 0.554, 7.79], [5.988, 5.991, 8.783], [3.509, 1.893, 8.738], [9.717, 0.796, 12.644], [8.914, 5.112, 13.212], [5.094, 7.005, 9.729], [0.524, 9.231, 5.615], [6.89, 8.41, 11.769], [3.326, 7.372, 11.881], [7.369, 2.139, 13.764], [8.339, 3.732, 8.561], [9.956, 6.078, 14.02], [3.242, 3.494, 8.747], [4.696, 9.592, 7.304], [5.389, 7.23, 6.534], [7.774, 2.646, 6.185], [4.857, 0.524, 6.603], [4.173, 8.086, 7.212], [8.34, 9.122, 11.58], [3.883, 7.493, 8.705], [3.593, 0.827, 5.619], [7.469, 3.808, 9.936], [2.862, 0.284, 16.182], [0.394, 7.747, 11.65], [1.544, 5.079, 7.573], [6.196, 0.616, 5.704], [7.917, 2.594, 11.011], [6.177, 8.077, 10.307], [10.074, 7.341, 10.318], [0.556, 6.672, 5.846], [9.338, 0.39, 9.992], [10.146, 7.379, 13.036], [10.387, 0.167, 5.972], [2.803, 8.039, 6.351], [2.924, 4.26, 7.342], [9.491, 10.227, 11.462], [10.269, 0.291, 7.582], [4.794, 2.429, 21.293], [8.259, 0.747, 21.688], [5.814, 4.213, 22.712], [4.895, 8.72, 15.492], [1.539, 5.959, 23.689], [4.783, 5.902, 21.235], [8.017, 9.724, 15.806], [1.36, 5.777, 19.802], [6.595, 2.82, 18.123], [1.2, 0.807, 13.175], [10.07, 2.064, 19.616], [8.263, 7.678, 21.728], [9.224, 0.71, 23.467], [7.88, 1.234, 17.879], [5.61, 10.216, 17.904], [5.812, 0.712, 22.719], [8.01, 2.46, 23.813], [2.868, 7.711, 23.65], [6.702, 5.965, 22.094], [9.673, 9.406, 19.094], [3.159, 8.976, 18.125], [1.539, 9.456, 23.692], [3.7, 7.778, 21.806], [6.702, 2.462, 22.094], [1.532, 2.592, 19.81], [8.008, 5.955, 23.809], [8.145, 7.686, 17.636], [5.783, 7.04, 17.328], [1.923, 2.472, 12.431], [3.189, 7.115, 19.766], [9.226, 4.211, 23.454], [8.16, 4.316, 18.204], [2.982, 9.191, 14.74], [2.864, 0.709, 23.64], [-0.213, 2.453, 22.75], [3.124, 0.073, 13.266], [6.702, 9.463, 22.097], [8.19, 4.342, 21.678], [2.252, 5.998, 21.795], [8.007, 9.457, 23.82], [-0.214, 5.958, 22.753], [-0.214, 9.456, 22.762], [5.811, 7.712, 22.721], [0.499, 4.206, 24.526], [3.837, 4.14, 21.855], [3.765, 0.642, 21.8], [6.446, 8.923, 16.763], [9.126, 4.008, 19.921], [3.368, 3.911, 17.704], [6.159, 5.597, 15.088], [9.224, 7.711, 23.462], [8.554, 7.77, 19.653], [2.866, 4.212, 23.638], [2.076, 2.058, 17.66], [7.35, 2.56, 20.079], [6.858, 6.49, 19.978], [2.931, 0.933, 19.862], [0.516, 4.13, 20.711], [5.019, 6.322, 19.115], [2.387, 9.42, 21.872], [0.499, 0.711, 24.536], [8.629, 0.525, 19.6], [4.65, 2.233, 17.812], [7.317, 9.461, 20.118], [9.749, 6.074, 19.787], [1.538, 2.458, 23.687], [0.498, 7.705, 24.534], [4.785, 9.442, 21.175], [3.756, 0.357, 18.113], [3.409, 6.132, 17.544], [1.388, 4.332, 18.315], [2.288, 2.431, 21.799], [8.585, 1.404, 15.581], [5.43, 2.045, 12.144], [4.178, 3.577, 11.168], [6.955, 3.189, 16.193], [5.314, 4.536, 18.381], [4.478, 0.053, 11.678], [6.611, 4.249, 12.592], [3.114, 4.131, 19.902], [0.11, 0.489, 16.801], [1.027, 7.24, 18.289], [2.262, 7.774, 16.083], [4.351, 6.534, 15.485], [2.182, 3.821, 14.047], [0.827, 5.325, 14.261], [6.003, 9.442, 12.57], [10.163, 8.609, 16.546], [3.672, 4.12, 15.733], [1.188, 1.987, 14.975], [7.615, 5.734, 16.651], [5.597, 3.684, 14.536]]}, "run_times": ["melt and quench of 2 cells with the learned potential PET-MAD, 64 runs (164 atoms): 2,063 to 4,478 s each on 4 vCPUs (AMD EPYC, Intel Xeon).", "r²SCAN relaxation, 128 runs (164 atoms): 134 to 1,118 s each on 16 vCPUs (AMD EPYC, Intel Xeon).", "HSE06 single point, 4 runs (164 atoms): 460 to 933 s each on 16 vCPUs (AMD EPYC, Intel Xeon)."]}